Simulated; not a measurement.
{"material": "Hf0.5Zr0.5O2 with Zn on 3.12% of the cation sites and W on 3.12% of the cation sites, stress-free", "wanted": "its permittivity, stiffness and piezoelectric constants", "series": ["Hf0.5Zr0.5O2 with 1 X on cation sites and 1 W on cation sites, in a cell of 32 formula units, stress-free: the element X changes", "Fluorite oxides with 1 Zn on cation sites and 1 W on cation sites, in a cell of 32 formula units, stress-free: the host changes", "Hf0.5Zr0.5O2 with n Zn on cation sites and n W on cation sites, in a cell of 32 formula units, stress-free: the number n changes"], "method": "Plane-wave PAW DFT in our DFT code, at 0 K, in a neutral periodic cell of 32 formula units, Hf15Zr15ZnWO64, with a smooth cutoff centred at 570 eV (510 in HSE06). Structures were searched with the learned potential PET-MAD, and relaxed on the forces of r²SCAN+rVV10. The cations are in one fixed quasi-random arrangement. The search for the tetragonal phase leans against forms in which Hf and Zr lose their eighth bond, so such a form can lie lower. The cell's edges are relaxed and its angles held, but for the monoclinic one. Values in r²SCAN, PBEsol, LDA and HSE06 are each relaxed again in that functional, on its own lattice. Gaps are between the last filled and the first empty level on four k-points that include Γ, after a search for lower electronic states. Optical permittivities and Born charges are by perturbation theory, on k-points that our DFT code refines. The ions' harmonic response, the stiffness and the Berry phases are by finite differences on the k-point (¼, ¼, ¼), and in HSE06 on those four points.", "definitions": "Permittivities are relative and at fixed strain, stiffnesses are at fixed field, and piezoelectric constants are the proper ones. All are those of one domain, with no part from moving walls, hopping defects or a change of phase. Axes 1, 2 and 3 are x, y and z, which lie along or near each cell's a, b and c. In the polar phase a is the long axis, and c points along the polarisation as counted from the fluorite structure. The tetragonal phase has a cell like the fluorite's, and its fourfold axis is that of its largest shift, which is usually a. d33f is along c, with the plane across it clamped. A mean is a third of the trace. The effective polar frequency is that at which one vibration with all the Born charges' strength would give the ions' part of the permittivity. The shifts are means along axis 3, for a field or a strain along it, and linearity is tested only there. Coordinations are Hoppe's effective ones.", "known_errors": ["Mean errors of r²SCAN+rVV10 against measurements at room temperature, with marks that were set beforehand: monoclinic and polar fluorites' static permittivity, 17% on 4 values (mark 25%); bulk yttria-stabilised zirconia's static permittivity, 21% on 4 values (mark 20%) and 44% on 1 change with doping, which misses; doped tetragonal and cubic films' static permittivity, 41% on 6 values (mark 25%), which misses; yttria-stabilised zirconia's optical permittivity, 9% on 1 value (mark 10%).", "For HfO2 and its alloys alone, the sizes were off by these amounts: static permittivity −31 to +145% (8 values).", "For ZrO2 and its alloys alone, the sizes were off by these amounts: static permittivity −11 to +27% (6 values); optical permittivity +9% (1 value).", "Laboratories differ by up to about half on these permittivities. Stiffnesses, piezoelectric constants, strained films and uncompensated vacancies weren't checked against measurements.", "Against denser k-meshes, in one or two doped cells, the semilocal permittivities, stiffnesses and e33 moved by 0.2% at most, and the shears' e by under 2%, but the one k-point splits tetragonal HfO2's two equal principal values by up to 6%.", "In 16 polar cells VASP, along our DFT code's patterns of shifts, differed on average by 2.9% in the ions' part of ε33, 3.7% in e33 and 0.6% in C33.", "In 3 doped hafnias, the standard deviation between two or three quasi-random arrangements was 0 to 2% in the monoclinic phase's mean static permittivity, 1 to 5% in the polar one's, 18 to 39% in the tetragonal one's and 7 to 43% in e33.", "In 5 doped zirconias, the standard deviation between two or three quasi-random arrangements was 0 to 1% in the monoclinic phase's mean static permittivity, 1 to 10% in the polar one's, 2 to 7% in the tetragonal one's and 3 to 32% in e33."], "phases": {"polar orthorhombic (Pca2₁)": {"mean_static_permittivity": {"r²SCAN+rVV10": 23.9, "r²SCAN": 24.9, "PBEsol": 25.3, "LDA": 23.7, "HSE06": 24.0}, "static_permittivity_11_22_33": {"r²SCAN+rVV10": [20.8, 25.7, 25.2], "r²SCAN": [21.3, 27.0, 26.4], "PBEsol": [22.2, 27.8, 26.0], "LDA": [21.0, 26.0, 24.1], "HSE06": [20.5, 25.9, 25.7]}, "mean_optical_permittivity": {"r²SCAN+rVV10": 4.96, "r²SCAN": 4.93, "PBEsol": 5.41, "LDA": 5.42, "HSE06": 4.59}, "e33_C_per_m2": {"r²SCAN+rVV10": -1.63, "r²SCAN": -1.58, "PBEsol": -1.53, "LDA": -1.67, "HSE06": -1.56}, "e31_C_per_m2": {"r²SCAN+rVV10": -2.11, "r²SCAN": -2.6, "PBEsol": -2.02, "LDA": -1.57, "HSE06": -2.71}, "e32_C_per_m2": {"r²SCAN+rVV10": -1.77, "r²SCAN": -1.85, "PBEsol": -1.68, "LDA": -1.58, "HSE06": -1.8}, "e15_C_per_m2": {"r²SCAN+rVV10": -0.31, "r²SCAN": -0.4, "PBEsol": -0.3, "LDA": -0.21, "HSE06": -0.42}, "e24_C_per_m2": {"r²SCAN+rVV10": 0.64, "r²SCAN": 0.62, "PBEsol": 0.67, "LDA": 0.69, "HSE06": 0.52}, "d33_pm_per_V": {"r²SCAN+rVV10": -2.4, "r²SCAN": -1.9, "PBEsol": -2.2, "LDA": -3.0, "HSE06": -1.8}, "d31_pm_per_V": {"r²SCAN+rVV10": -4.4, "r²SCAN": -6.9, "PBEsol": -4.3, "LDA": -2.2, "HSE06": -7.7}, "d32_pm_per_V": {"r²SCAN+rVV10": -2.2, "r²SCAN": -2.1, "PBEsol": -2.2, "LDA": -2.1, "HSE06": -1.7}, "d15_pm_per_V": {"r²SCAN+rVV10": -3.5, "r²SCAN": -4.9, "PBEsol": -3.6, "LDA": -2.3, "HSE06": -5.5}, "d24_pm_per_V": {"r²SCAN+rVV10": 7.3, "r²SCAN": 7.3, "PBEsol": 8.3, "LDA": 8.0, "HSE06": 5.9}, "d33f_pm_per_V": {"r²SCAN+rVV10": -4.34, "r²SCAN": -4.18, "PBEsol": -4.22, "LDA": -4.45, "HSE06": -4.04}, "C11_C22_C33_GPa": {"r²SCAN+rVV10": [358, 388, 377], "r²SCAN": [320, 384, 378], "PBEsol": [346, 372, 363], "LDA": [392, 392, 375], "HSE06": [310, 393, 387]}, "C23_C13_C12_GPa": {"r²SCAN+rVV10": [126, 103, 138], "r²SCAN": [123, 90, 122], "PBEsol": [124, 105, 136], "LDA": [133, 124, 159], "HSE06": [124, 84, 118]}, "C44_C55_C66_GPa": {"r²SCAN+rVV10": [88, 88, 121], "r²SCAN": [86, 80, 115], "PBEsol": [81, 82, 113], "LDA": [86, 92, 123], "HSE06": [88, 78, 114]}, "Hill_bulk_and_shear_moduli_GPa": {"r²SCAN+rVV10": [206, 108], "r²SCAN": [193, 104], "PBEsol": [201, 101], "LDA": [221, 108], "HSE06": [191, 104]}, "gap_eV": {"r²SCAN+rVV10": 2.82, "r²SCAN": 2.87, "PBEsol": 2.48, "LDA": 2.43, "HSE06": 4.06}, "lattice_constants_A": {"r²SCAN+rVV10": [5.247, 5.031, 5.059], "r²SCAN": [5.266, 5.043, 5.075], "PBEsol": [5.239, 5.026, 5.053], "LDA": [5.192, 4.988, 5.01], "HSE06": [5.258, 5.038, 5.07]}, "what_explains_them_in_r²SCAN+rVV10": {"volume_per_cation_site_A3": 33.38, "density_g_per_cm3": 8.268, "by_element": {"Zn": {"coordination": 5.4, "bond_A": 2.126, "bader_charge_e": 1.41, "mean_born_charge_e": 2.64, "shift_against_O_pm_per_MV_per_cm": 1.11, "shift_against_O_pm_per_percent_of_strain": -2.16}, "Hf": {"coordination": 6.7, "bond_A": 2.129, "bader_charge_e": 2.73, "mean_born_charge_e": 5.27, "shift_against_O_pm_per_MV_per_cm": 0.8, "shift_against_O_pm_per_percent_of_strain": -1.1}, "Zr": {"coordination": 6.7, "bond_A": 2.141, "bader_charge_e": 2.69, "mean_born_charge_e": 5.33, "shift_against_O_pm_per_MV_per_cm": 0.83, "shift_against_O_pm_per_percent_of_strain": -1.13}, "W": {"coordination": 6.3, "bond_A": 1.97, "bader_charge_e": 3.14, "mean_born_charge_e": 6.74, "shift_against_O_pm_per_MV_per_cm": 0.76, "shift_against_O_pm_per_percent_of_strain": -1.35}, "O": {"coordination": 3.3, "bond_A": 2.125, "bader_charge_e": -1.34, "mean_born_charge_e": -2.63}}, "largest_shear_stress_that_the_held_shape_leaves_GPa": 0.4, "anions'_mean_polar_shift_A": 0.281, "effective_polar_frequency_per_cm": 302, "ions'_part_of_the_permittivity_33": {"linear": 20.3, "between fields of ±1 MV/cm": 20.3}, "with_the_ions_clamped": {"e33_C_per_m2": 0.64, "C33_GPa": 439}, "ions'_part_of_e33_C_per_m2": {"linear": -2.27, "between strains of ±0.5%": -2.27}}}, "tetragonal (P4₂/nmc)": {"not_found": "It relaxed to a structure nearer to the polar phase. It ended 0.07 Å rms from the pure polar phase, with 0 atoms over 0.7 Å from its sites, and 3% of the way to the Pbcn phase."}, "monoclinic (P2₁/c)": {"mean_static_permittivity": {"r²SCAN+rVV10": 19.3, "r²SCAN": 19.7, "PBEsol": 20.3, "LDA": 19.3, "HSE06": 19.0}, "static_permittivity's_principal_values": {"r²SCAN+rVV10": [15.9, 20.3, 21.8], "r²SCAN": [16.3, 20.6, 22.3], "PBEsol": [16.7, 21.2, 23.0], "LDA": [15.9, 20.1, 21.9], "HSE06": [15.9, 19.6, 21.3]}, "mean_optical_permittivity": {"r²SCAN+rVV10": 4.81, "r²SCAN": 4.77, "PBEsol": 5.22, "LDA": 5.24, "HSE06": 4.44}, "Hill_bulk_and_shear_moduli_GPa": {"r²SCAN+rVV10": [172, 94]}, "gap_eV": {"r²SCAN+rVV10": 2.65, "r²SCAN": 2.67, "PBEsol": 2.31, "LDA": 2.26, "HSE06": 3.84}, "lattice_constants_A": {"r²SCAN+rVV10": [5.264, 5.099, 5.197], "r²SCAN": [5.306, 5.125, 5.191], "PBEsol": [5.275, 5.104, 5.182], "LDA": [5.217, 5.057, 5.15], "HSE06": [5.31, 5.132, 5.173]}, "what_explains_them_in_r²SCAN+rVV10": {"angles_deg": [90.0, 90.0, 99.1], "volume_per_cation_site_A3": 34.44, "density_g_per_cm3": 8.015, "by_element": {"Zn": {"coordination": 5.6, "bond_A": 2.131, "bader_charge_e": 1.42, "mean_born_charge_e": 2.64, "shift_against_O_pm_per_MV_per_cm": 0.91}, "Hf": {"coordination": 6.7, "bond_A": 2.126, "bader_charge_e": 2.72, "mean_born_charge_e": 5.21, "shift_against_O_pm_per_MV_per_cm": 0.54}, "Zr": {"coordination": 6.7, "bond_A": 2.136, "bader_charge_e": 2.68, "mean_born_charge_e": 5.27, "shift_against_O_pm_per_MV_per_cm": 0.55}, "W": {"coordination": 6.3, "bond_A": 1.971, "bader_charge_e": 3.13, "mean_born_charge_e": 6.75, "shift_against_O_pm_per_MV_per_cm": 0.55}, "O": {"coordination": 3.4, "bond_A": 2.124, "bader_charge_e": -1.34, "mean_born_charge_e": -2.6}}, "effective_polar_frequency_per_cm": 341, "ions'_part_of_the_permittivity_33": {"linear": 15.3, "between fields of ±1 MV/cm": 15.4}}}}, "changes": {"from": "Hf0.5Zr0.5O2, stress-free", "the polar phase's mean static permittivity": {"r²SCAN+rVV10": 1.0, "r²SCAN": 1.3, "PBEsol": 1.1, "LDA": 1.0, "HSE06": 1.3, "methods_agree_on_the_sign": "yes"}, "the polar phase's e33, in C/m²": {"r²SCAN+rVV10": -0.11, "r²SCAN": -0.21, "PBEsol": -0.09, "LDA": -0.06, "HSE06": -0.21, "methods_agree_on_the_sign": "yes"}, "the polar phase's d33 with its plane clamped, in pm/V": {"r²SCAN+rVV10": -0.46, "r²SCAN": -0.7, "PBEsol": -0.4, "LDA": -0.29, "HSE06": -0.72, "methods_agree_on_the_sign": "yes"}, "the monoclinic phase's mean static permittivity": {"r²SCAN+rVV10": 0.8, "r²SCAN": 0.9, "PBEsol": 0.9, "LDA": 0.8, "HSE06": 0.9, "methods_agree_on_the_sign": "yes"}}, "r²SCAN+rVV10_structure_of_the_polar_phase": {"cell_A": [[10.494, 0.0, 0.0], [0.0, 10.061, 0.0], [0.0, 0.0, 10.118]], "fractional_positions": {"Zn": "0.9871 0.0040 0.9905", "Hf": "0.9819 0.9899 0.5025; 0.0151 0.7638 0.2492; 0.9863 0.4911 0.4971; 0.0181 0.2543 0.7462; 0.7327 0.7598 0.5004; 0.7359 0.2568 0.4973; 0.5107 0.7590 0.7463; 0.5160 0.7597 0.2504; 0.4832 0.4920 0.0014; 0.4818 0.4952 0.4973; 0.5162 0.2577 0.7519; 0.2653 0.9886 0.2493; 0.2317 0.7612 0.0020; 0.2306 0.7588 0.4998; 0.2317 0.2548 0.0007", "Zr": "0.0158 0.7629 0.7542; 0.9864 0.4910 0.0006; 0.0172 0.2520 0.2448; 0.7680 0.9888 0.7538; 0.7702 0.9913 0.2489; 0.7400 0.7626 0.0083; 0.7657 0.4920 0.2492; 0.7339 0.2524 0.0034; 0.4851 0.9893 0.9998; 0.4839 0.9930 0.5012; 0.5138 0.2592 0.2514; 0.2625 0.9898 0.7545; 0.2661 0.4903 0.7506; 0.2634 0.4928 0.2489; 0.2353 0.2571 0.4984", "W": "0.7683 0.4886 0.7499", "O": "0.8629 0.8430 0.8695; 0.8812 0.8528 0.6236; 0.8676 0.8550 0.3780; 0.8779 0.8479 0.1296; 0.9266 0.5788 0.8067; 0.8103 0.5840 0.5808; 0.9320 0.5924 0.3232; 0.8164 0.5864 0.0654; 0.8555 0.3609 0.8658; 0.8838 0.3587 0.6265; 0.8649 0.3567 0.3750; 0.8846 0.3552 0.1209; 0.9308 0.0917 0.8100; 0.8137 0.0885 0.5676; 0.9345 0.0895 0.3252; 0.8165 0.0898 0.0726; 0.6163 0.8808 0.8748; 0.6324 0.8933 0.6259; 0.6169 0.8922 0.3770; 0.6313 0.8965 0.1268; 0.6885 0.6388 0.8058; 0.5648 0.6616 0.5674; 0.6840 0.6601 0.3214; 0.5693 0.6583 0.0707; 0.6219 0.4014 0.8699; 0.6459 0.3988 0.6319; 0.6152 0.3950 0.3794; 0.6318 0.3937 0.1248; 0.6793 0.1570 0.8230; 0.5657 0.1662 0.5697; 0.6842 0.1618 0.3196; 0.5642 0.1610 0.0686; 0.3659 0.8521 0.8748; 0.3812 0.8537 0.6256; 0.3657 0.8541 0.3753; 0.3861 0.8538 0.1248; 0.4358 0.5905 0.8203; 0.3158 0.5914 0.5700; 0.4338 0.5907 0.3195; 0.3179 0.5906 0.0681; 0.3694 0.3539 0.8750; 0.3898 0.3581 0.6245; 0.3653 0.3581 0.3747; 0.3823 0.3548 0.1240; 0.4350 0.0875 0.8166; 0.3151 0.0883 0.5693; 0.4350 0.0885 0.3199; 0.3172 0.0867 0.0681; 0.1171 0.8950 0.8797; 0.1303 0.8934 0.6275; 0.1158 0.8964 0.3790; 0.1414 0.8833 0.1343; 0.1783 0.6558 0.8233; 0.0640 0.6594 0.5695; 0.1817 0.6595 0.3230; 0.0648 0.6576 0.0706; 0.1132 0.3907 0.8734; 0.1354 0.3944 0.6226; 0.1142 0.3931 0.3731; 0.1344 0.3956 0.1224; 0.1861 0.1630 0.8165; 0.0652 0.1605 0.5685; 0.1865 0.1593 0.3186; 0.0707 0.1603 0.0701"}}, "run_times": ["one phase's search with PET-MAD, and its r²SCAN+rVV10 relaxations in our DFT code, 6 runs (96 atoms): 167 to 1,830 s each on 8 vCPUs (AMD EPYC, Intel Xeon).", "r²SCAN+rVV10 relaxations and responses to fields and strains, for 3 phases, in our DFT code (96 atoms): 4,153 s on 16 vCPUs (Intel Xeon).", "the phases relaxed again in r²SCAN, in our DFT code, with steps from PET-MAD (96 atoms): 771 s on 8 vCPUs (Intel Xeon).", "r²SCAN relaxations and responses to fields and strains, for 2 phases, in our DFT code (96 atoms): 1,911 s on 16 vCPUs (AMD EPYC).", "the phases relaxed again in PBEsol, in our DFT code, with steps from PET-MAD (96 atoms): 623 s on 8 vCPUs (Intel Xeon).", "PBEsol relaxations and responses to fields and strains, for 3 phases, in our DFT code (96 atoms): 1,146 s on 16 vCPUs (AMD EPYC).", "the phases relaxed again in LDA, in our DFT code, with steps from PET-MAD (96 atoms): 300 s on 8 vCPUs (AMD EPYC).", "LDA relaxations and responses to fields and strains, for 3 phases, in our DFT code (96 atoms): 1,087 s on 16 vCPUs (AMD EPYC).", "HSE06 relaxations and responses to fields and strains, for 3 phases, in our DFT code (96 atoms): 14,568 s on 16 vCPUs (AMD EPYC)."]}